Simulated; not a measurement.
{"formula": "CsTl", "space_group": "Fddd", "property": "elastic stiffness", "method": {"name": "r²SCAN, from the stresses under strains of about 1% with the atoms relaxed, at 0 K", "program": "dft", "known_error": "In our tests of r²SCAN on semiconductors and insulators without moments, the bulk modulus was typically 6% from the measured one (167 crystals), and the shear modulus 4%, mostly too high (57). The strained cells have tetrahedra with Blöchl's correction."}, "notes": ["The constants are the independent ones, in Voigt's notation, with x along a and y in the plane of a and b.", "The first three moduli are a polycrystal's, as Hill's means of Reuss's and Voigt's bounds, and they give the sound speeds and the Debye temperature. The hydrostatic bulk modulus is a single crystal's, in the limit of zero pressure. The minimum conductivity is Cahill's estimate of what vibrations alone would carry in the same solid fully disordered, at high temperature, and isn't the crystal's.", "An elastically stable crystal can still have unstable vibrations.", "The values leave out spin–orbit coupling."], "caution": "The crystal's structure or ground state is in some doubt; see the notes after the results.", "structure": {"origin_choice": 2, "cell": {"a": 9.43, "b": 15.169, "c": 32.697}, "sites": [["Cs", "16f", 0.125, 0.2538, 0.125], ["Cs", "16g", 0.125, 0.125, 0.2749], ["Cs", "16g", 0.125, 0.125, 0.466], ["Tl", "16f", 0.125, 0.5027, 0.125], ["Tl", "32h", 0.0596, 0.3719, 0.9283]], "relaxed_in": "r²SCAN", "starting_structure": "a calculated one from the Open Quantum Materials Database"}, "values": {"bulk_modulus_GPa": 10.1, "shear_modulus_GPa": 5.2, "young_modulus_GPa": 13.4, "poisson_ratio": 0.28, "elastically_stable": true, "elastic_constants_GPa": {"C11": 18.9, "C12": 5.8, "C13": 3.6, "C22": 24.2, "C23": 5.6, "C33": 18.8, "C44": 4.1, "C55": 5.0, "C66": 3.1}, "density_g_per_cm3": 5.75, "hydrostatic_bulk_modulus_GPa": 10.0, "bulk_modulus_bounds_GPa": [10.0, 10.2], "shear_modulus_bounds_GPa": [4.9, 5.6], "universal_anisotropy_index": 0.71, "bulk_over_shear_modulus": 1.93, "young_moduli_along_x_y_z_GPa": [17.2, 21.3, 17.2], "linear_compressibilities_along_x_y_z_per_TPa": [38.4, 23.1, 39.0], "longitudinal_sound_speed_km_per_s": 1.72, "transverse_sound_speed_km_per_s": 0.95, "mean_sound_speed_km_per_s": 1.06, "debye_temperature_K": 87, "minimum_lattice_thermal_conductivity_W_per_m_K": 0.15}, "ground_state": {"method": "r²SCAN", "program": "dft", "energy_above_hull_meV_per_atom": 0, "magnetic_order": "none"}, "notes_on_the_results": {"notes": ["The remaining notes are on the crystal's structure and ground state.", "The ground state's band edges weren't searched for again with spin–orbit coupling, so its gap with that may be too wide.", "In r²SCAN, a gap as narrow as this crystal's is often half the real one, or less."]}, "run_times": {"this_property": ["r²SCAN relaxation in a fixed cell for the elastic constants, 7 runs (24 atoms, 7×7×7 k-mesh): from 73 s to 5.7 min (both of those: 4 steps) on 16 vCPUs, summing to 25 min.", "r²SCAN single point for the elastic constants (24 atoms, 7×7×7 k-mesh): 88 s on 16 vCPUs (Intel Xeon).", "Together these used 7.1 vCPU-hours."]}}